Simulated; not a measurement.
{"formula": "Sc7CBr12", "space_group": "R3", "property": "relaxed structure and formation energy", "method": {"name": "r²SCAN+rVV10", "program": "dft", "known_error": "On compounds with a large volume per atom in our tests, it missed measured formation enthalpies by 0.06 eV per atom and volumes by 1.7% on average. Its competing phases and elements may have used any of our builds. Put on one zero, their energies agreed within 0.13 meV per atom in nine of ten, but about one magnetic run in fifty ended in another state."}, "notes": ["A learned potential took the relaxation's first steps, and DFT finished it. No distortion of lower symmetry was looked for, except any that an order of spins or orbitals brings, so the crystal may be unstable against one.", "The hull is built from a list of measured and predicted phases of these elements, in the same method. Most of those were relaxed by a learned potential and then loosely by DFT, which in a few left the potential's cell as it was.", "In our tests the cohesive energies of 22 transition metals missed by 0.4 eV per atom on average, and a compound carries its elements' errors in proportion.", "A label such as Sc1 counts that element's sites, in the structure's order.", "The formation energy is relative to hcp Sc (ferromagnetic in r²SCAN+rVV10, unlike the real metal; the moments lower that metal by about 40 meV per Sc atom), graphite and solid Br₂.", "Our list of phases has no other structure of this formula, so none was compared.", "Its gap is called direct or indirect in the zone of the magnetic cell, which is 4 times as large as the crystal's primitive cell and folds its bands.", "r²SCAN+rVV10 can choose the wrong magnetic order, or give one to a crystal that really has none."], "caution": "Some of these results are doubtful; see the notes after them.", "structure": {"cell": {"a": 13.612, "c": 9.176}, "sites": [["Sc", "3a", 0, 0, 0], ["Sc", "9b", 0.0425, 0.8914, 0.3304], ["Sc", "9b", 0.1562, 0.0442, 0.6136], ["C", "3a", 0, 0, 0.4794], ["Br", "9b", 0.0239, 0.4384, 0.1393], ["Br", "9b", 0.0506, 0.8741, 0.8114], ["Br", "9b", 0.102, 0.7444, 0.1444], ["Br", "9b", 0.1892, 0.0542, 0.1426]], "relaxed_in": "r²SCAN+rVV10", "before_relaxation": {"source": "a calculated one from the Materials Project", "space_group": "R3", "cell": {"a": 13.772, "c": 9.271}, "sites": [["Sc", "3a", 0, 0, 0], ["Sc", "9b", 0.042, 0.892, 0.3325], ["Sc", "9b", 0.155, 0.0437, 0.6137], ["C", "3a", 0, 0, 0.4803], ["Br", "9b", 0.026, 0.4405, 0.1397], ["Br", "9b", 0.0501, 0.8755, 0.8109], ["Br", "9b", 0.1042, 0.7446, 0.1458], ["Br", "9b", 0.187, 0.0536, 0.1444]]}}, "values": {"formation_energy_eV_per_atom": -1.76, "energy_above_hull_meV_per_atom": 0, "cohesive_energy_eV_per_atom": 4.51, "band_gap_eV": 0.1, "gap_is_direct": false, "least_direct_gap_eV": 0.15, "density_g_per_cm3": 4.35, "volume_Å3_per_atom": 24.54, "magnetic_order": "antiferromagnetic", "kind_of_order_is_decided_in_this_method": false, "net_moment_μB_per_formula_unit": 0.0, "dimensions_of_bonding": 3, "is_polar": true, "nearest_neighbours_Å": {"Sc–C": 2.26, "Sc–Br": 2.64}, "neighbours": {"Sc1": "6 Br (3 at 2.64 and 3 at 2.75 Å) and 3 Sc at 3.55 Å [ScBr₆ octahedron, angles 85 to 98°]", "Sc2": "1 C at 2.29 Å, 5 Br at 2.70 to 3.03 Å and 5 Sc (2 at 3.18, 2 at 3.20 and 1 at 3.55 Å) [ScCBr₅ octahedron, uneven bonds, angles 80 to 100°]", "Sc3": "1 C at 2.26 Å, 5 Br at 2.66 to 3.00 Å and 4 Sc (2 at 3.20 and 2 at 3.29 Å) [ScCBr₅ octahedron, uneven bonds, angles 81 to 100°]", "C": "6 Sc (3 at 2.26 and 3 at 2.29 Å)", "Br1 and Br3": "3 Sc at 2.66 to 3.03 Å", "Br2": "3 Sc (1 at 2.72, 1 at 2.73 and 1 at 2.75 Å)", "Br4": "3 Sc (1 at 2.64, 1 at 2.71 and 1 at 2.73 Å)"}, "lowest_mixture_of_other_formulas": [{"formula": "Sc5CBr8", "space_group": "C2/m", "share_of_atoms": 0.7, "formation_energy_eV_per_atom": -1.732, "structure_is_by_analogy": true}, {"formula": "ScBr2", "space_group": "R3m", "share_of_atoms": 0.3, "formation_energy_eV_per_atom": -1.782, "structure_is_from": "Alexandria"}], "energy_above_that_mixture_meV_per_atom": -13}, "notes_on_the_results": {"notes": ["Through its 6 Br, Sc1 shares edges with 6 Sc. Through their 1 C and 5 Br, Sc2 and Sc3 each share edges with 6 Sc, and corners with 3 Sc (Sc–C/Br–Sc 172 to 176°).", "The relaxed crystal is itself among the listed phases, one from the Materials Project, and the Materials Project or the COD lists a sample in its space group.", "The magnetic order is undecided, since the lowest states are too close to rank with confidence.", "In its magnetic order, a distortion shifts atoms by up to 0.02 Å, which is averaged out in the structure that is given.", "In r²SCAN+rVV10, a gap as narrow as this crystal's is often half the real one, or less."]}, "run_times": {"relaxation_and_ground_state": ["The learned potential PET-MAD, first guess at the structure, which DFT may not use (20 atoms): 9 s on 4 vCPUs (Intel Xeon).", "r²SCAN+rVV10 single point, 14 runs: from 8 s (20 atoms, 4×4×4 k-mesh, light settings) to 3.4 min (80 atoms, 16 k-points, spin-polarised, light settings) on 16 vCPUs (AMD EPYC), summing to 13 min.", "r²SCAN+rVV10 single point (80 atoms, 54 k-points, spin-polarised): 3.9 min on 32 vCPUs (AMD EPYC).", "r²SCAN+rVV10 relaxation, 4 runs (spin-polarised): from 72 s (20 atoms, 100 k-points, 6 steps) to 10 min (80 atoms, 24 k-points, 5 steps) on 16 vCPUs (AMD EPYC), summing to 20 min.", "r²SCAN+rVV10 relaxation, 2 runs (80 atoms, spin-polarised): 5.0 min (64 k-points, 2 steps) and 8.1 min (54 k-points, 5 steps) on 32 vCPUs (AMD EPYC).", "r²SCAN+rVV10 single point with band energies, 3 runs (80 atoms, 64 k-points, spin-polarised): from 7.0 min (bands at 15 k-points) to 12 min (bands at 86 k-points) on 32 vCPUs (AMD EPYC), summing to 32 min.", "Together these used 35 vCPU-hours."]}}